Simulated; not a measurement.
{"formula": "La5RuPb3", "space_group": "P6_3/mcm", "property": "optical response and colour of a metal", "method": {"name": "r²SCAN", "program": "dft", "known_error": "In our tests on 21 metals, its reflectance near 633 nm missed the measured one by 4 percentage points in the median, but by 19 to 28 in copper, TiN and AuAl₂, and in an earlier test by 38 in VN."}, "notes": ["The spectrum is that of independent particles, without local fields or spin–orbit coupling. The free electrons' damping isn't calculated, but taken as 0.1 eV. The transitions between bands are smeared by 0.1 eV, and their lifetimes, which would smooth peaks and dips, are left out.", "A reflectance is a flat surface's at normal incidence, and the colour is that of its mirror reflection in daylight. They and ε are means over polarisations. The film is free-standing and has that mean ε, and the sunlight is AM1.5G. The sphere is far smaller than the wavelength, and a value for a range is a mean over photon energy.", "r²SCAN misplaces the f levels of La, so the transitions from or to them are unreliable.", "The lowest plasmon is taken as the first energy at which ε₁ rises through zero with an ε₂ under 2, or under 5 if that zero is sharp. The strongest peak of energy loss can lie far higher. Over 8 eV ε₁ often grazes zero, so the plasmon can be many eV wide, and another zero could have counted. Its energy hasn't been tested against measurement."], "structure": {"cell": {"a": 9.715, "c": 7.17}, "sites": [["La", "4d", "1/3", "2/3", 0], ["La", "6g", 0.2296, 0, 0.25], ["Ru", "2b", 0, 0, 0], ["Pb", "6g", 0.5894, 0, 0.25]], "relaxed_in": "r²SCAN", "starting_structure": "a calculated one from the Materials Project"}, "values": {"unscreened_plasma_energy_of_free_electrons_eV": 1.69, "least_unscreened_plasma_energy_over_polarisations_eV": 1.29, "polarisation_of_plasmon_and_onset": "along c", "lowest_plasmon_eV": 11.53, "interband_onset_eV": null, "reflectance_percent": {"450 nm": 49, "550 nm": 49, "633 nm": 50, "650 nm": 49}, "permittivity_at_633_nm": {"ε1": 4.4, "ε2": 19}, "interband_ε2": {"0.5 eV": 59, "0.75 eV": 36, "1 eV": 25, "1.25 eV": 24, "1.5 eV": 20, "2 eV": 19, "3 eV": 13, "5 eV": 8.8}, "colour_CIELAB": {"L*": 76, "a*": 1, "b*": 0, "C*": 1}, "sunlight_absorbed_by_an_opaque_piece_percent": 48, "daylight_through_a_10_nm_film_percent": 26, "width_of_hyperbolic_range_eV": 0.0, "absorption_of_a_small_sphere_in_water_um2_per_um3": {"400 to 700 nm": 15, "700 to 1350 nm": 5.7}, "mean_interband_ε2_from_800_to_2500_nm": 31}, "ground_state": {"method": "r²SCAN", "program": "dft", "energy_above_hull_meV_per_atom": 52, "magnetic_order": "none"}, "notes_on_the_results": {"notes": ["The free electrons' plasma energy is 1.69 eV (1.3 across c and 2.3 along c). The plasmon is given for light polarised along c, where the crystal conducts best. That polarisation's ε₁ first rises through zero at 0.69 eV, but with an ε₂ of 47 that is too damped to count as a plasmon. The lowest zero that is sharp, or has little loss, is the plasmon at 11.53 eV.", "For light polarised along c, the ε₂ of the transitions between bands is already over 1 at 0.3 eV, the lowest energy that is looked at, so no onset is given. A clear window, in which it stays under 1 just above the plasmon, is looked for only where the plasmon lies under 5 eV.", "At 633 nm, by axis, ε is 7.3 + 18i across c and −1.5 + 21i along c. Depending on the polarisation, it reflects 47% across c and 56% along c, a contrast of 9 points.", "The absorption of a small sphere of it in water has no strong, clear peak between 0.5 and 5 eV, but rises to 59 μm² per μm³ by 5 eV. The sphere's plasmon needs ε₁ near −3.5 and a small ε₂.", "From 1.60 eV to 2.84 eV, ε₁ is negative for one polarisation and positive for another, and that is the widest of several such stretches. But to count as hyperbolic it has to be larger in size than ε₂ in both, and no such range is 0.05 eV wide. Within that stretch it comes nearest at 2.16 eV, where ε is 6.0 + 17i across c and −5.1 + 17i along c."]}, "run_times": {"this_property": ["r²SCAN single point with independent-particle optics (18 atoms, 150 k-points, 286 empty bands, k·p interpolation between the k-points): 1.7 h on 16 vCPUs (AMD EPYC)."]}}